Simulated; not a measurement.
{"formula": "ZnO", "crystal": "ZnO", "space_group": "P6_3mc", "property": "how much a point defect lowers the lattice thermal conductivity", "of": {"defect": "Hf on Zn's site", "site": "2b (0.3333, 0.6667, -0.0003)", "charge": 2, "unpaired_electrons": 0, "guest's_distance_from_that_site_in_r²SCAN_Å": 0.08, "masses_amu": {"Hf": 178.5, "Zn": 65.4}, "1e20_per_cm3_as_percent_of_the_atoms": 0.12}, "series": ["Defects on Zn's site in ZnO, at a charge of +2, as scatterers of heat", "Hf on Zn's site in ZnO, at each charge, as a scatterer of heat", "Hf on Zn's site in different crystals, at a charge of +2, as a scatterer of heat"], "method": {"programs": "VASP 6.6.1 for the forces, phono3py 4.13 for three-phonon scattering and the Boltzmann equation, FourPhonon 1.3 for four-phonon scattering, and our own scripts for the sum over the three lowest branches, isotope scattering (by Tamura's formula), relaxations, force constants and T-matrix", "steps": ["The defect's spin and starting structure were taken from a separate search of ours in VASP, among several structures. By that search's energies in r²SCAN, set against HSE06's band edges, this is its stable charge for Fermi levels from 0 to 2.41 eV above the valence-band top, in a gap of 2.54 eV.", "It was relaxed in r²SCAN in supercells of 72 and 192 sites, and from r²SCAN's structure in HSE06 and in PBEsol in 72, each at that method's own lattice constants, in a uniform background charge. Since one k-point can distort a defect in the small supercell, r²SCAN relaxed it there with 3 symmetric ones, and the force that one alone then leaves was taken out of the other two methods' relaxations. Its distances and stretching constants are given for the large supercell in r²SCAN, and for the small one in the other two.", "In each of those, force constants were calculated for the guest and its first neighbours, and for any far-moved or spin-bearing atoms and their neighbours, by moves of ±0.02 Å, with symmetry used for equivalent atoms. In r²SCAN's small supercell that was done for the nearest 18 atoms, out to about the second neighbours, and every method takes the outer ones' part from there. HSE06 and PBEsol take the change from the small supercell to the large one from r²SCAN. Further out, to about 9 Å, the change in the force constants comes from the defect's strain and the pure crystal's third-order constants.", "Each phonon's rate of scattering is the T-matrix's, which holds to all orders for one defect in an endless crystal (after Mingo and others, 2010). It's averaged over the defect's orientations, multiplied by the concentration, and added to the phonon's other rates. A rate that is given for a frequency is a weighted mean over the phonons within about 12% of it, each scaled to it as the fourth power (or within about 20% and as the square, for the pure crystal's). So near a sharp resonance it can be far from the rate at that very frequency. Mass and bonds interfere, so their separate parts don't add up to the whole. A resonance here is a frequency at which one scattering channel's phase shift rises through an odd multiple of π/2, where that channel scatters as strongly as it can. It may be sharp or very broad, and is counted only if the shift goes on by at least 0.1π before it falls back. The shifts are found with the crystal's spectrum smoothed over about 0.2% of its highest frequency, so a resonance that needs a sharper feature of that spectrum, such as a flat band's edge, isn't counted. In 200 tests on coarser grids of frequencies and wavevectors, 96% gave the same result within 3%. In the others the lowest resonance moved by up to 60%, or was found on only one grid.", "The pure crystal was relaxed in each method, at 0 K and with no thermal expansion. HSE06's was relaxed in r²SCAN with the hybrid's change in the forces and stress added, as found in a supercell of 72 atoms.", "Its harmonic force constants come from moving each atom by ±0.02 Å, in r²SCAN in a supercell of 192 atoms. HSE06's and PBEsol's are those, plus the method's own difference from r²SCAN in 72 atoms. Each supercell has one k-point, away from Γ, and a cutoff of 420 eV. The dipoles' long-range part has VASP's Born charges in PBEsol, and the electronic permittivity in r²SCAN from our DFT code. It's multiplied by 1.09 in HSE06 and 0.88 in PBEsol, as fitted to their distant force constants.", "Its third- and fourth-order constants were fitted to the forces in small, randomly shaken supercells, in r²SCAN and in PBEsol. HSE06 has no fit of its own. It takes r²SCAN's, with the third order multiplied by 0.94, the ratio of the two methods' cubic forces in one shaken supercell.", "The conductivity is the lattice's alone, with three-phonon, four-phonon and natural isotope scattering, and is a mean over directions unless one is named. Relaxation times were summed over a mesh of 10,625 wavevectors, except in the three lowest branches, which our own script summed over 6,000 distinct ones that crowd towards Γ. There the three- and four-phonon rates are interpolated, with the three-phonon ones near Γ calculated on meshes two and four times as fine. For longer waves than were calculated, both are taken to fall as the square of the frequency. What the full solution of the Boltzmann equation adds to the relaxation times' result was taken from a mesh of 2,025 wavevectors, and the tunnelling between branches was added."], "known_error": "This method missed our pass mark against measurements at 300 K. For 11 impurities that give few free carriers, r²SCAN's added thermal resistivity is typically off by a factor of 1.6, either way, where the mark was 1.5. The worst three are off by 2.5 to 3, and the conductivity itself typically by 22%. Of 21 pairs of their samples that differ clearly, 15 are in the right order. A twelfth impurity gave no result. No oxide is in that check. It's much worse for dopants that give free carriers. For five in Si, 3C-SiC and GaN, the measured added resistivity is typically four times r²SCAN's, and can be far more, probably because the carriers' own scattering is left out. So these values aren't those of a crystal with that many free carriers. The change in the force constants is cut off beyond the nearest atoms, in every method alike. Against r²SCAN's own forces for a frozen sound wave, on ten dopants, that put the bonds' part of the scattering off by about 10% in the middle of the acoustic band, and by a typical factor of 1.5 (2.7 at worst) at the lowest frequencies tested, either way. Against published calculations of 12 defects, r²SCAN's added resistivity is within 40% for nine. For three shallow dopants it's about two to four times smaller than theirs, which we haven't explained."}, "results": {"r²SCAN": {"mean_conductivity_at_300_K_without_free_carriers_W_per_m_K": {"pure": 45.6, "1e17 per cm³": 45.5, "1e18 per cm³": 44.6, "1e19 per cm³": 39.3, "1e20 per cm³": 23.4, "1e21 per cm³": 7.58}, "defects_per_cm3_that_lower_it_by": {"a tenth": 6.3e+18, "half": 1.1e+20}, "with_1e20_defects_per_cm3": {"fall_at_300_K_percent": 49, "added_thermal_resistivity_at_300_K_m_K_per_kW": 21, "conductivity_at_300_K_with_part_of_the_scattering_W_per_m_K": {"the change of mass alone": 29.9, "the change of the bonds alone": 28.8}, "other_conductivities_W_per_m_K": {"across c, at 300 K": {"pure": 44.1, "with_defects": 23.3}, "along c, at 300 K": {"pure": 48.6, "with_defects": 23.7}, "at 200 K": {"pure": 77.9, "with_defects": 31.1}, "at 400 K": {"pure": 31.5, "with_defects": 18.7}, "at 600 K": {"pure": 18.9, "with_defects": 13.1}, "with boundaries that limit free paths to 20 nm, at 300 K": {"pure": 11.0, "with_defects": 8.69}, "with boundaries that limit free paths to 100 nm, at 300 K": {"pure": 22.2, "with_defects": 14.4}, "with boundaries that limit free paths to 1000 nm, at 300 K": {"pure": 36.3, "with_defects": 19.4}}, "below_which_half_of_the_heat_is_carried_by_relaxation_times_at_300_K": {"frequency_THz": {"pure": 2.4}, "free_path_nm": {"pure": 98}}, "mean_scattering_rates_of_phonons_at_300_K_per_ns": {"1.5 THz": {"by_the_defects": 90, "by_their_mass_alone": 6.5, "by_their_bonds_alone": 76, "in_the_pure_crystal": 14}, "2 THz": {"by_the_defects": 37, "by_their_mass_alone": 53, "by_their_bonds_alone": 46, "in_the_pure_crystal": 22}, "3 THz": {"by_the_defects": 55, "by_their_mass_alone": 29, "by_their_bonds_alone": 39, "in_the_pure_crystal": 72}, "4 THz": {"by_the_defects": 44, "by_their_mass_alone": 25, "by_their_bonds_alone": 34, "in_the_pure_crystal": 120}}}, "lowest_resonance": {"frequency_THz": 1.3}, "the_guest's_neighbours": [{"to": "3 O", "distance_Å": 1.96, "stretching_constant_eV_per_Å2": 17.9}, {"to": "1 O", "distance_Å": 1.97, "stretching_constant_eV_per_Å2": 16.7}], "Zn's_neighbours_in_the_pure_crystal": [{"to": "3 O", "distance_Å": 1.97, "stretching_constant_eV_per_Å2": 6.0}, {"to": "1 O", "distance_Å": 1.98, "stretching_constant_eV_per_Å2": 5.6}], "principal_stiffnesses_against_moving_that_atom_alone_eV_per_Å2": {"Hf": [28.0, 34.3, 34.3], "Zn in the pure crystal": [10.8, 11.5, 11.5]}}, "HSE06": {"mean_conductivity_at_300_K_without_free_carriers_W_per_m_K": {"pure": 51.5, "1e17 per cm³": 51.4, "1e18 per cm³": 50.3, "1e19 per cm³": 43.9, "1e20 per cm³": 26.1, "1e21 per cm³": 9.15}, "defects_per_cm3_that_lower_it_by": {"a tenth": 5.7e+18, "half": 1e+20}, "with_1e20_defects_per_cm3": {"fall_at_300_K_percent": 49, "added_thermal_resistivity_at_300_K_m_K_per_kW": 19, "conductivity_at_300_K_with_part_of_the_scattering_W_per_m_K": {"the change of mass alone": 32.9, "the change of the bonds alone": 33.5}, "other_conductivities_W_per_m_K": {"across c, at 300 K": {"pure": 50.4, "with_defects": 26.4}, "along c, at 300 K": {"pure": 53.7, "with_defects": 25.5}, "at 200 K": {"pure": 88.8, "with_defects": 35.6}, "at 400 K": {"pure": 35.4, "with_defects": 20.6}, "at 600 K": {"pure": 21.1, "with_defects": 14.4}, "with boundaries that limit free paths to 20 nm, at 300 K": {"pure": 11.0, "with_defects": 8.54}, "with boundaries that limit free paths to 100 nm, at 300 K": {"pure": 22.6, "with_defects": 14.2}, "with boundaries that limit free paths to 1000 nm, at 300 K": {"pure": 39.1, "with_defects": 20.1}}, "below_which_half_of_the_heat_is_carried_by_relaxation_times_at_300_K": {"frequency_THz": {"pure": 2.3}, "free_path_nm": {"pure": 140}}, "mean_scattering_rates_of_phonons_at_300_K_per_ns": {"1.5 THz": {"by_the_defects": 92, "by_their_mass_alone": 5.2, "by_their_bonds_alone": 22, "in_the_pure_crystal": 11}, "2 THz": {"by_the_defects": 54, "by_their_mass_alone": 40, "by_their_bonds_alone": 59, "in_the_pure_crystal": 18}, "3 THz": {"by_the_defects": 59, "by_their_mass_alone": 36, "by_their_bonds_alone": 37, "in_the_pure_crystal": 66}, "4 THz": {"by_the_defects": 53, "by_their_mass_alone": 28, "by_their_bonds_alone": 38, "in_the_pure_crystal": 130}}}, "lowest_resonance": {"frequency_THz": 1.6}, "the_guest's_neighbours": [{"to": "3 O", "distance_Å": 1.96, "stretching_constant_eV_per_Å2": 18.0}, {"to": "1 O", "distance_Å": 1.96, "stretching_constant_eV_per_Å2": 17.1}], "Zn's_neighbours_in_the_pure_crystal": [{"to": "3 O", "distance_Å": 1.98, "stretching_constant_eV_per_Å2": 5.6}, {"to": "1 O", "distance_Å": 1.99, "stretching_constant_eV_per_Å2": 5.2}], "principal_stiffnesses_against_moving_that_atom_alone_eV_per_Å2": {"Hf": [29.1, 35.3, 35.3], "Zn in the pure crystal": [10.6, 11.4, 11.4]}}, "PBEsol": {"mean_conductivity_at_300_K_without_free_carriers_W_per_m_K": {"pure": 44.0, "1e17 per cm³": 43.8, "1e18 per cm³": 43.0, "1e19 per cm³": 38.0, "1e20 per cm³": 23.1, "1e21 per cm³": 7.85}, "defects_per_cm3_that_lower_it_by": {"a tenth": 6.5e+18, "half": 1.2e+20}, "with_1e20_defects_per_cm3": {"fall_at_300_K_percent": 47, "added_thermal_resistivity_at_300_K_m_K_per_kW": 20, "conductivity_at_300_K_with_part_of_the_scattering_W_per_m_K": {"the change of mass alone": 28.8, "the change of the bonds alone": 28.7}, "other_conductivities_W_per_m_K": {"across c, at 300 K": {"pure": 42.8, "with_defects": 23.1}, "along c, at 300 K": {"pure": 46.3, "with_defects": 23.2}, "at 200 K": {"pure": 75.2, "with_defects": 31.2}, "at 400 K": {"pure": 30.4, "with_defects": 18.3}, "at 600 K": {"pure": 17.9, "with_defects": 12.6}, "with boundaries that limit free paths to 20 nm, at 300 K": {"pure": 10.4, "with_defects": 8.2}, "with boundaries that limit free paths to 100 nm, at 300 K": {"pure": 20.8, "with_defects": 13.6}, "with boundaries that limit free paths to 1000 nm, at 300 K": {"pure": 34.5, "with_defects": 18.8}}, "below_which_half_of_the_heat_is_carried_by_relaxation_times_at_300_K": {"frequency_THz": {"pure": 2.2}, "free_path_nm": {"pure": 110}}, "mean_scattering_rates_of_phonons_at_300_K_per_ns": {"1.5 THz": {"by_the_defects": 100, "by_their_mass_alone": 7.5, "by_their_bonds_alone": 40, "in_the_pure_crystal": 13}, "2 THz": {"by_the_defects": 38, "by_their_mass_alone": 64, "by_their_bonds_alone": 49, "in_the_pure_crystal": 22}, "3 THz": {"by_the_defects": 51, "by_their_mass_alone": 27, "by_their_bonds_alone": 37, "in_the_pure_crystal": 77}, "4 THz": {"by_the_defects": 38, "by_their_mass_alone": 22, "by_their_bonds_alone": 32, "in_the_pure_crystal": 120}}}, "lowest_resonance": {"frequency_THz": 1.5}, "the_guest's_neighbours": [{"to": "4 O", "distance_Å": 1.96, "stretching_constant_eV_per_Å2": 17.1}], "Zn's_neighbours_in_the_pure_crystal": [{"to": "4 O", "distance_Å": 1.97, "stretching_constant_eV_per_Å2": 5.6}], "principal_stiffnesses_against_moving_that_atom_alone_eV_per_Å2": {"Hf": [27.2, 32.8, 32.8], "Zn in the pure crystal": [10.4, 10.9, 10.9]}}}, "agreement": "At 300 K, 1e20 of these defects per cm³ lower the mean conductivity by 49% in r²SCAN, 49% in HSE06 and 47% in PBEsol. So the methods agree closely on the added resistivity, whose largest value is 1.10 times the smallest. Beside that of the Zn that it replaces, the guest's mean stiffness is 185% higher in r²SCAN, 197% higher in HSE06 and 189% higher in PBEsol. In every method the changes of mass and of the bonds scatter about equally. The lowest resonance is at 1.3 THz in r²SCAN, 1.6 THz in HSE06 and 1.5 THz in PBEsol.", "structure": {"host": {"cell_in_Å": {"r²SCAN": {"a": 3.241, "c": 5.22}, "HSE06": {"a": 3.255, "c": 5.244}, "PBEsol": {"a": 3.236, "c": 5.225}}, "sites_in_r²SCAN": [["Zn", "2b", 0.3333, 0.6667, -0.0003], ["O", "2b", 0.3333, 0.6667, 0.3793]], "starting_structure": "a measured one from the Crystallography Open Database"}, "the_guest's_place_in_r²SCAN_as_fractions_of_the_cell": [0.333, 0.666, 0.985], "nearby_atoms_in_r²SCAN_in_Å_from_the_guest_with_x_along_a_and_y_in_the_plane_of_a_and_b": [["Hf", 0.0, 0.0, 0.0], ["O", 1.63, -0.94, -0.55], ["O", 0.0, 1.88, -0.55], ["O", -1.63, -0.94, -0.55], ["O", 0.0, 0.0, 1.97], ["O", 0.0, 0.0, -3.0], ["Zn", 1.68, -0.97, -2.65], ["Zn", 0.0, 1.94, -2.65], ["Zn", -1.69, -0.97, -2.65], ["Zn", -1.69, 2.89, 0.1], ["Zn", 1.66, -2.9, 0.1], ["Zn", -3.34, 0.02, 0.1], ["Zn", -1.65, -2.9, 0.1], ["Zn", 3.34, 0.02, 0.1], ["Zn", 1.69, 2.89, 0.1], ["Zn", 1.68, -0.97, 2.76], ["Zn", 0.0, 1.94, 2.76], ["Zn", -1.68, -0.97, 2.76]]}, "notes": {"on all the methods": ["These values are for this defect alone, spread at random, with no clusters or precipitates. The higher concentrations may be far more than the crystal can dissolve.", "A charged defect comes with free carriers or with other defects that balance its charge, and their own scattering is left out, as is any heat that carriers conduct. For a shallow dopant, the free carriers can scatter more than the dopant does.", "The charge's pull on the ions is included only within the supercell. In 16 tests in r²SCAN, carrying it on to 11 Å by Coulomb's law typically raised the added resistivity by about 10% (from −4 to +21%), so it's probably a little low here, unless other charges screen that pull. The rates at the lowest frequencies typically rose by half, and at most nearly threefold, while some others fell. In 56 more tests it moved the lowest resonance by over 10% in about a tenth, and at most by a factor of two.", "Spin–orbit coupling is left out.", "In r²SCAN, the added resistivity at 1e20 per cm³ changes by 3% without the finest mesh of wavevectors, by relaxation times, and by 15% if the second neighbours' own force constants come from the strain alone. So the change in the bonds reaches far, and some of it probably lies beyond the atoms that were moved.", "The pure crystal's own force constants and scattering rates were calculated once beforehand, in 715 core-hours, which the runs below leave out.", "VASP prints its BRMIX warning once in a charged cell's first, rough run, since that starts from neutral atoms' density. That one is harmless."]}, "run_times": ["r²SCAN relaxation in VASP, 3 runs (72 to 192 atoms): 1,513 to 2,323 s each on 32 vCPUs (AMD EPYC, Intel Xeon).", "r²SCAN relaxation in VASP (72 atoms): 208 s on 16 vCPUs (AMD EPYC).", "r²SCAN force constants in VASP, 2 runs (72 atoms): 2,377 to 2,730 s each on 16 vCPUs (AMD EPYC).", "the change in the force constants, and the supercell's stability, 8 runs: 1 to 2 s each on 4 vCPUs (AMD EPYC, Intel Xeon).", "r²SCAN force constants in VASP, 3 runs (192 atoms): 3,000 to 5,149 s each on 32 vCPUs (AMD EPYC, Intel Xeon).", "the T-matrix, and the Boltzmann equation in phono3py, 3 runs: 168 to 222 s each on 16 vCPUs (AMD EPYC, Intel Xeon).", "the scattering's phase shifts, for any resonances, 3 runs: 69 to 85 s each on 16 vCPUs (AMD EPYC).", "HSE06 relaxation in VASP (72 atoms): 1,323 s on 32 vCPUs (Intel Xeon).", "HSE06 force constants in VASP, 3 runs (72 atoms): 1,097 to 1,630 s each on 32 vCPUs (AMD EPYC, Intel Xeon).", "PBEsol relaxation in VASP (72 atoms): 393 s on 16 vCPUs (AMD EPYC).", "PBEsol force constants in VASP (72 atoms): 1,594 s on 16 vCPUs (AMD EPYC)."]}